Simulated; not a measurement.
{"formula": "AcMoO4Br", "space_group": "C2/m", "property": "Bader charges", "method": {"name": "r²SCAN, with Bader's analysis of the density", "program": "our DFT code", "known_error": "In our tests on over 100 crystals, our DFT code's and VASP's mean charges of an element differed by 0.01 e in the median, and by about 0.3 e at most, in perchlorates, where our DFT code's match a calculation with all the electrons."}, "notes": ["Sites are numbered by element in the order of the structure's list, and are given only where an element's atoms differ by 0.05 e or more.", "A Bader charge is not an oxidation state: in a salt it's usually smaller, and in an alloy it also counts how the atoms share the space.", "Our own script averages the atoms' charges, and gives any maximum of the density on a bond between two like atoms of a non-metal or metalloid to those atoms.", "The values leave out spin–orbit coupling.", "The remaining notes are on the crystal's structure and ground state.", "The crystal lies 34 meV per atom above another structure of this formula, one built by analogy with a form of LaMoO₄Br, in space group Pc.", "The gap in r²SCAN is typically 20 to 30% too narrow, by our tests."], "values": {"mean_charges_e": {"Ac": 2.38, "Mo": 2.75, "O": -1.1, "Br": -0.74}, "charges_of_unlike_sites_e": {"O1": -1.06, "O2": -1.05, "O3": -1.13}, "mean_basin_volumes_Å3": {"Ac": 22.4, "Mo": 11.2, "O": 18.1, "Br": 40.1}}, "structure": {"cell": {"a": 11.031, "b": 7.738, "c": 7.294, "beta": 105.18}, "sites": [["Ac", "4i", 0.2324, 0, 0.1358], ["Mo", "4i", 0.3656, 0, 0.7411], ["O", "4i", 0.2983, 0, 0.4955], ["O", "4i", 0.4708, 0, 0.2136], ["O", "8j", 0.186, 0.3214, 0.1434], ["Br", "4i", 0.022, 0, 0.7528]], "relaxed_in": "r²SCAN", "starting_structure": "a calculated one from the Alexandria database"}, "ground_state": {"method": "r²SCAN", "program": "our DFT code", "energy_above_hull_meV_per_atom": 34, "magnetic_order": "none"}, "notes_on_the_results": {"notes": ["The basins leave out 3% of the cell, where the density is under 0.001 electrons per bohr³."]}, "run_times": {"this_property": ["Our DFT code, r²SCAN single point with Bader charges (14 atoms, 144 k-points): 15 s on 16 vCPUs (Intel Xeon)."]}}